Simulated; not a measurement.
{"formula": "TaSn", "space_group": "P2_13", "property": "Bader charges", "method": {"name": "r²SCAN, with Bader's analysis of the density", "program": "our DFT code", "known_error": "In our tests on over 100 crystals, our DFT code's and VASP's mean charges of an element differed by 0.01 e in the median, and by about 0.3 e at most, in perchlorates, where our DFT code's match a calculation with all the electrons."}, "notes": ["A Bader charge is not an oxidation state: in a salt it's usually smaller, and in an alloy it also counts how the atoms share the space.", "Our own script averages the atoms' charges, and gives any maximum of the density on a bond between two like atoms of a non-metal or metalloid to those atoms.", "Electrons between the atoms, as in an electride, count as an atom's unless the density has a maximum there.", "The values leave out spin–orbit coupling.", "The remaining notes are on the crystal's structure and ground state.", "r²SCAN puts grey tin, the reference for Sn, about 0.1 eV per atom too far below white tin, the metal (against the real difference in Mehl et al., arXiv:2010.07168). So a metal's formation energy can be about 0.1 eV too high for each Sn atom, as our fit to measured intermetallics also finds, with a wide scatter. That changes its energy above the hull only where elemental Sn is a competing phase."], "values": {"mean_charges_e": {"Ta": 0.64, "Sn": -0.64}, "mean_basin_volumes_Å3": {"Ta": 17.8, "Sn": 22.0}}, "structure": {"cell": {"a": 5.419}, "sites": [["Ta", "4a", 0.1104, 0.1104, 0.1104], ["Sn", "4a", 0.4034, 0.4034, 0.4034]], "relaxed_in": "r²SCAN", "starting_structure": "a calculated one from the Alexandria database"}, "ground_state": {"method": "r²SCAN", "program": "our DFT code", "energy_above_hull_meV_per_atom": 109, "magnetic_order": "none"}, "run_times": {"this_property": ["Our DFT code, r²SCAN single point with Bader charges (8 atoms, 9×9×9 k-mesh): 51 s on 4 vCPUs (Intel Xeon)."]}}